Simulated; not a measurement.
{"material": "amorphous SiO₂/largely crystalline HfO₂ with an oxide layer of Ac, at 3.6×10¹⁴ cations/cm²", "family": "thinner and thicker dipole layers between amorphous silica and largely crystalline hafnia", "design": {"dopant": "Ac", "codopant": null, "share": 50, "cations": 4}, "added_cations_1e14_per_cm2": {"Ac": 3.63}, "method": "Learned potentials made this structure. NEP89 quenched the two films, and PET-MAD relaxed them, and then, with every mass set to 25 u, melted the middle of the stack at 5000 K, held it at 3200 K for 4.5 ps, cooled it to 1400 K in 9 ps and then to 100 K, and relaxed it. r²SCAN at 500 eV (PAW, Γ point, dipole correction) then relaxed it for up to 12 steps, towards 0.12 eV/Å. Atoms tagged 0 stayed where the potentials put them, and those tagged 2 moved as one body. The undoped stacks' and crystalline oxides' values were calculated beforehand in the DFT code, with the same PAW files. A threshold shift is the vacuum step of a blank, which is the same stack with a layer of HfO₂, less this stack's. The blank's layer has as many cations as this one. What HSE06 adds to the blank is taken from a blank with eight. No cell was tested for whether bonds still join the silica to the hafnia.", "check_against_measurements": "At this dose the method failed its check. With La, Al and Y, mean shifts from the blank were 0.165 V off, where predicting no shift gives 0.166, though the three came out in the measured order. From the stack with no layer, which wasn't the check's zero, they were 0.05 V off. The measured values were interpolated or scaled from other doses, and the other elements and quantities are unchecked at this one. No measured shift was compared for Ac.", "limits": "There is no silicon channel, gate metal or fixed charge, and the layer was put at the interface by hand. The potentials have no explicit long-range electrostatics. PET-MAD's energies favour large dipoles more than r²SCAN's do, so it probably exaggerates differences between layers. The slab's free faces can set its gap. The melt's height is fixed by an assumed volume for each oxide, which the added thickness mostly repeats.", "note": "This is one small glass. Its step scatters from glass to glass by 0.6 to 1.2 V, depending on the layer, so only the mean of many is a prediction. A state's shares are as the DFT code divides it among the atoms, and another division would give other shares.", "zero_of_the_shifts": "The blank only adds HfO₂ to HfO₂, which should shift nothing, yet its vacuum step lies 0.21 ± 0.05 V from that of the stack with no layer, for an unknown cause. So the zero of these shifts is unsure by about that much, and those from the blank were mostly more negative than the measured ones.", "threshold_shift_of_all_cells_V": {"mean": -0.321, "standard_error": 0.074, "cells": 128, "mean_from_the_stack_with_no_layer": -0.108}, "r2SCAN": {"vacuum_step_hafnia_less_silica_eV": -1.821, "slab_gap_eV": 3.703, "highest_filled_state_shares": {"O": 0.95, "Si": 0.03, "Hf": 0.0, "Ac": 0.02}, "lowest_empty_state_shares": {"O": 0.39, "Si": 0.0, "Hf": 0.61, "Ac": 0.0}, "threshold_shift_V": -0.099, "largest_force_left_eV_per_angstrom": 0.071, "dopants": {"Ac": {"effective_coordination_number": 5.81, "oxygen_bond_angstrom": 2.575, "share_of_its_oxygens_on_Si": 0.78, "share_of_its_oxygens_on_Hf": 0.52}}, "Si_O_Si_bridges": 39, "oxygens_on_one_Si": 18, "O_O_bonds": 0}, "structure_from_the_learned_potentials": {"cell_angstrom": [10.5, 10.5, 28.0], "elements": "O O O O O O O O Si O Si O O O Si O Si O O Si O Si O O Si Si Si O O O Si O O O Si O Si O O O Si O O O O O O O O Si Si Si Si O Si O O O O Si O O Si O Si O Si O O O Si Si Hf O O Hf Hf O O O O Hf O O O O O Hf O Hf O O O O Hf O O Hf O Hf O Hf O O O O O O Hf O O O O Hf Hf Hf O Hf O O Hf O O O Hf O Hf O O O Hf Hf O O Hf O Hf O O O Hf O Hf O O Ac Ac O O Ac Ac O O O", "tags": "0010101011011011001010000001111001010101011010001010001011110011101010112121222212122121111211212112121222112222121121221121221221221121111212111111111111", "positions_angstrom": [[5.346, 7.885, 5.486], [6.791, 5.822, 5.887], [6.712, 8.039, 9.492], [0.037, 2.566, 6.702], [5.874, 3.056, 11.44], [3.437, 4.273, 8.121], [9.247, 7.417, 10.327], [1.665, 0.792, 5.734], [4.814, 10.128, 16.705], [8.709, 1.853, 10.272], [1.586, 2.216, 6.496], [7.21, 4.77, 9.802], [10.109, 7.771, 13.287], [2.336, 8.826, 7.232], [7.786, 0.693, 9.54], [2.255, 3.753, 10.165], [7.77, 0.373, 6.335], [4.191, 5.452, 5.862], [6.256, 5.527, 12.008], [1.474, 7.513, 7.709], [4.412, 1.061, 12.125], [8.383, 5.905, 6.156], [7.542, 0.557, 7.93], [5.347, 9.317, 7.682], [9.937, 8.491, 5.946], [5.214, 8.133, 8.797], [2.143, 9.734, 5.871], [0.805, 6.185, 11.591], [9.718, 9.6, 15.16], [4.082, 7.938, 9.893], [9.293, 8.171, 14.621], [5.153, 6.782, 7.882], [8.458, 3.424, 8.021], [1.333, 0.712, 14.352], [2.932, 2.97, 8.936], [6.306, 0.754, 10.212], [5.375, 6.476, 6.285], [7.514, 8.586, 11.912], [8.534, 5.994, 7.781], [8.038, 1.348, 12.833], [9.028, 3.075, 6.523], [6.177, 10.097, 13.772], [9.923, 5.022, 9.687], [8.937, 9.77, 6.036], [2.312, 7.954, 12.709], [9.098, 7.178, 5.409], [3.725, 9.862, 5.43], [1.899, 6.135, 6.929], [8.587, 9.842, 9.913], [8.52, 4.809, 8.892], [7.98, 8.437, 10.388], [2.922, 4.879, 6.69], [5.168, 9.394, 6.054], [10.449, 7.977, 7.4], [6.712, 8.703, 13.288], [0.84, 8.941, 5.167], [4.735, 0.741, 15.59], [10.489, 2.225, 12.411], [7.702, 7.93, 14.373], [0.599, 2.092, 13.916], [6.382, 10.398, 5.621], [2.355, 1.893, 7.882], [1.038, 7.04, 13.009], [4.212, 2.15, 9.572], [8.931, 2.222, 11.872], [8.192, 1.866, 5.827], [5.121, 1.693, 10.822], [2.261, 3.598, 5.898], [1.302, 7.014, 9.287], [8.988, 4.465, 5.672], [0.008, 6.444, 10.187], [6.962, 4.278, 11.317], [3.78, 2.395, 22.408], [5.344, 7.805, 13.278], [2.491, 4.148, 22.778], [5.1, 7.343, 17.282], [1.114, 4.147, 21.308], [10.492, 9.398, 21.011], [7.772, 5.89, 20.817], [7.767, 9.392, 20.817], [4.218, 3.513, 15.632], [3.777, 9.395, 22.409], [6.762, 6.111, 17.044], [5.245, 5.896, 21.01], [4.931, 7.645, 22.829], [1.296, 0.513, 19.265], [2.518, 9.396, 20.825], [7.763, 2.452, 18.572], [3.612, 7.69, 18.569], [2.521, 5.843, 18.59], [6.225, 9.317, 17.145], [7.736, 7.644, 22.769], [1.338, 9.519, 17.015], [6.715, 4.148, 19.097], [1.114, 7.648, 21.31], [4.352, 5.31, 18.041], [2.486, 0.646, 22.78], [2.784, 4.78, 15.027], [8.923, 7.637, 18.75], [3.782, 5.895, 22.406], [9.27, 9.884, 17.657], [6.366, 4.147, 21.303], [6.932, 0.701, 19.122], [10.177, 7.648, 22.833], [4.933, 4.146, 22.83], [2.488, 7.648, 22.781], [9.841, 2.148, 15.041], [9.139, 4.708, 17.858], [9.025, 9.395, 22.401], [2.522, 5.899, 20.824], [10.495, 2.398, 21.012], [5.241, 9.398, 21.013], [6.7, 4.548, 14.836], [9.027, 2.397, 22.401], [5.532, 5.889, 13.849], [0.057, 0.604, 16.239], [4.928, 0.647, 22.832], [7.592, 9.326, 18.681], [7.735, 0.648, 22.766], [10.175, 0.646, 22.83], [7.849, 5.9, 18.722], [4.077, 0.027, 18.1], [7.738, 4.149, 22.779], [1.172, 7.606, 18.975], [6.358, 0.647, 21.3], [7.769, 2.404, 20.818], [2.553, 9.453, 18.68], [10.498, 5.898, 21.017], [10.18, 4.145, 22.832], [1.759, 5.392, 16.757], [1.112, 0.647, 21.308], [9.027, 5.894, 22.404], [8.36, 3.8, 12.006], [9.632, 1.976, 17.967], [6.361, 7.647, 21.3], [4.517, 6.151, 15.646], [5.665, 4.322, 16.697], [6.409, 7.632, 19.137], [4.098, 8.776, 16.083], [2.52, 2.393, 20.826], [10.358, 8.185, 17.483], [5.242, 2.398, 21.012], [0.983, 2.362, 18.628], [1.501, 1.929, 16.873], [3.807, 5.147, 13.244], [3.514, 9.825, 13.669], [6.231, 1.964, 14.134], [1.37, 4.24, 19.208], [1.254, 6.017, 14.22], [3.377, 5.81, 10.792], [9.848, 4.644, 15.633], [9.683, 7.136, 15.871], [6.841, 2.655, 16.839], [1.435, 3.427, 14.335]]}, "structure_after_r2SCAN": {"cell_angstrom": [10.5, 10.5, 28.0], "elements": "O O O O O O O O Si O Si O O O Si O Si O O Si O Si O O Si Si Si O O O Si O O O Si O Si O O O Si O O O O O O O O Si Si Si Si O Si O O O O Si O O Si O Si O Si O O O Si Si Hf O O Hf Hf O O O O Hf O O O O O Hf O Hf O O O O Hf O O Hf O Hf O Hf O O O O O O Hf O O O O Hf Hf Hf O Hf O O Hf O O O Hf O Hf O O O Hf Hf O O Hf O Hf O O O Hf O Hf O O Ac Ac O O Ac Ac O O O", "tags": "0010101011011011001010000001111001010101011010001010001011110011101010112121222212122121111211212112121222112222121121221121221221221121111212111111111111", "positions_angstrom": [[5.346, 7.885, 5.486], [6.791, 5.822, 5.887], [6.716, 8.029, 9.451], [0.037, 2.566, 6.702], [5.855, 3.036, 11.376], [3.437, 4.273, 8.121], [9.202, 7.41, 10.321], [1.665, 0.792, 5.734], [4.533, 10.046, 16.644], [8.62, 1.873, 10.227], [1.586, 2.216, 6.496], [7.238, 4.792, 9.844], [9.872, 7.685, 13.281], [2.336, 8.826, 7.232], [7.732, 0.671, 9.538], [2.227, 3.724, 10.16], [7.77, 0.373, 6.335], [4.191, 5.452, 5.862], [6.202, 5.47, 12.068], [1.474, 7.513, 7.709], [4.374, 1.08, 12.102], [8.383, 5.905, 6.156], [7.542, 0.557, 7.93], [5.347, 9.317, 7.682], [9.937, 8.491, 5.946], [5.214, 8.133, 8.797], [2.143, 9.734, 5.871], [0.705, 6.17, 11.584], [9.343, 9.486, 15.15], [4.057, 7.969, 9.869], [8.998, 8.04, 14.588], [5.153, 6.782, 7.882], [8.458, 3.424, 8.021], [1.058, 0.59, 14.352], [2.932, 2.97, 8.936], [6.244, 0.695, 10.184], [5.375, 6.476, 6.285], [7.392, 8.53, 11.896], [8.534, 5.994, 7.781], [7.909, 1.217, 12.724], [9.028, 3.075, 6.523], [6.001, 9.974, 13.764], [9.932, 5.012, 9.659], [8.937, 9.77, 6.036], [2.097, 7.894, 12.836], [9.098, 7.178, 5.409], [3.725, 9.862, 5.43], [1.899, 6.135, 6.929], [8.552, 9.846, 9.961], [8.52, 4.809, 8.892], [7.939, 8.43, 10.394], [2.922, 4.879, 6.69], [5.168, 9.394, 6.054], [10.449, 7.977, 7.4], [6.488, 8.591, 13.209], [0.84, 8.941, 5.167], [4.488, 0.652, 15.525], [10.372, 2.113, 12.358], [7.415, 7.735, 14.307], [0.392, 1.99, 13.891], [6.382, 10.398, 5.621], [2.355, 1.893, 7.882], [0.818, 6.973, 13.034], [4.207, 2.136, 9.537], [8.817, 2.148, 11.838], [8.192, 1.866, 5.827], [5.094, 1.673, 10.792], [2.261, 3.598, 5.898], [1.273, 7.024, 9.289], [8.988, 4.465, 5.672], [-0.034, 6.449, 10.164], [6.928, 4.257, 11.334], [3.461, 2.305, 22.341], [5.106, 7.721, 13.134], [2.172, 4.058, 22.711], [4.787, 7.256, 17.25], [0.796, 4.057, 21.241], [10.173, 9.307, 20.944], [7.453, 5.8, 20.75], [7.448, 9.302, 20.75], [3.878, 3.422, 15.696], [3.458, 9.305, 22.342], [6.457, 6.026, 17.001], [4.926, 5.806, 20.943], [4.612, 7.555, 22.762], [0.994, 0.422, 19.21], [2.2, 9.305, 20.758], [7.507, 2.421, 18.492], [3.286, 7.613, 18.525], [2.2, 5.767, 18.535], [5.936, 9.232, 17.097], [7.418, 7.554, 22.702], [1.024, 9.421, 16.965], [6.332, 4.052, 19.048], [0.795, 7.558, 21.243], [4.037, 5.257, 18.009], [2.167, 0.555, 22.712], [2.557, 4.728, 14.97], [8.605, 7.492, 18.669], [3.463, 5.805, 22.339], [8.972, 9.773, 17.646], [6.047, 4.057, 21.236], [6.673, 0.622, 19.066], [9.858, 7.558, 22.766], [4.614, 4.056, 22.763], [2.17, 7.558, 22.714], [9.585, 2.06, 14.958], [8.718, 4.411, 17.908], [8.706, 9.305, 22.334], [2.203, 5.809, 20.757], [10.176, 2.307, 20.945], [4.922, 9.307, 20.946], [6.413, 4.427, 14.848], [8.708, 2.306, 22.334], [5.354, 5.837, 13.85], [-0.231, 0.504, 16.179], [4.609, 0.556, 22.765], [7.288, 9.248, 18.619], [7.416, 0.558, 22.699], [9.856, 0.556, 22.763], [7.52, 5.785, 18.663], [3.781, -0.056, 18.04], [7.419, 4.059, 22.712], [0.847, 7.525, 18.936], [6.039, 0.557, 21.233], [7.45, 2.314, 20.75], [2.249, 9.378, 18.598], [10.179, 5.808, 20.95], [9.861, 4.055, 22.765], [1.462, 5.312, 16.715], [0.793, 0.557, 21.241], [8.708, 5.804, 22.336], [8.29, 3.733, 12.066], [9.361, 1.824, 17.858], [6.042, 7.557, 21.233], [4.255, 6.066, 15.607], [5.357, 4.207, 16.686], [6.089, 7.542, 19.091], [3.802, 8.691, 16.052], [2.201, 2.303, 20.759], [10.044, 8.091, 17.435], [4.924, 2.307, 20.945], [0.69, 2.266, 18.554], [1.238, 1.818, 16.826], [3.647, 5.069, 13.239], [3.357, 9.803, 13.588], [6.123, 1.855, 14.086], [1.06, 4.15, 19.148], [0.955, 5.886, 14.201], [3.274, 5.831, 10.804], [9.643, 4.508, 15.614], [9.389, 7.015, 15.842], [6.539, 2.53, 16.809], [1.212, 3.325, 14.331]]}, "run_times": ["melt and quench of 2 cells with the learned potential PET-MAD, 64 runs (154 atoms): 1,925 to 4,629 s each on 4 vCPUs (AMD EPYC, Intel Xeon).", "r²SCAN relaxation, 128 runs (154 atoms): 229 to 1,231 s each on 16 vCPUs (AMD EPYC, Intel Xeon).", "HSE06 single point, 4 runs (154 atoms): 626 to 1,275 s each on 16 vCPUs (AMD EPYC)."]}